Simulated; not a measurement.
{"formula": "Ba3Sc2S6", "space_group": "I4/mmm", "property": "band gap under pressure", "method": {"name": "r²SCAN+rVV10, from cells of slightly less and more volume with the shape and atoms relaxed, at 0 K", "program": "dft", "known_error": "In our tests of r²SCAN on nine mostly stiff crystals without moments, the gap's dE/d ln V was on average 1.0 eV from the measured one and its dE/dP 7 meV per GPa, though a soft crystal's error per GPa can be many times that."}, "notes": ["The remaining notes are on the crystal's structure and ground state.", "The gap in r²SCAN+rVV10 is typically 20 to 30% too narrow, by our tests."], "caution": "The crystal's structure or ground state is in some doubt; see the notes after the results.", "structure": {"cell": {"a": 4.927, "c": 24.814}, "sites": [["Ba", "2a", 0, 0, 0], ["Ba", "4e", 0, 0, 0.1758], ["Sc", "4e", 0, 0, 0.3971], ["S", "4e", 0, 0, 0.301], ["S", "8g", 0, 0.5, 0.0826]], "relaxed_in": "r²SCAN+rVV10", "starting_structure": "a calculated one from the Alexandria database"}, "values": {"gap_slope_with_pressure_meV_per_GPa": -23.7, "gap_slope_with_log_volume_eV": 1.29, "least_direct_gap_slope_with_log_volume_eV": 1.29, "hydrostatic_bulk_modulus_GPa": 54.4}, "ground_state": {"method": "r²SCAN+rVV10", "program": "dft", "energy_above_hull_meV_per_atom": 55, "band_gap_eV": 1.3, "magnetic_order": "none"}, "notes_on_the_results": {"notes": ["With 2% less and more volume (steps of 0.02 in ln V), and the shape and atoms relaxed, the pressure changes by +1.13 and −1.04 GPa, which is a bulk modulus of 54.4 GPa. Each 1% of volume changes a by 0.30% and c by 0.40%.", "The r²SCAN+rVV10 gap changes by −26 meV when squeezed and by +25 meV when stretched, so dE/d ln V is 1.29 eV and dE/dP is −23.7 meV per GPa.", "The gap stays direct, so the least direct gap has nearly the same slope.", "The remaining notes are on the crystal's structure and ground state.", "The crystal lies 55 meV per atom above another structure of this formula, one from our own calculations in space group R-3c."]}, "run_times": {"this_property": ["r²SCAN+rVV10 relaxation in a fixed cell, 5 runs (11 atoms, 128 k-points): from 8 s (2 steps) to 15 s (4 steps) on 16 vCPUs (AMD EPYC), summing to 56 s.", "r²SCAN+rVV10 single point with band energies, 3 runs (11 atoms, 49 k-points): from 9 s (bands at 20 k-points) to 14 s (bands at 17 k-points) on 4 vCPUs (AMD EPYC), summing to 37 s.", "Together these used 17 vCPU-minutes."]}}